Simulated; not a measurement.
{"material": "amorphous Mo₄₂Cu₂₄Ta₂₁Al₁₃", "family": "amorphous metals", "design": {"base": "Mo", "second": "Al", "second_percent": 13, "third": "Ta", "third_percent": 21, "fourth": "Cu", "fourth_percent": 24}, "nominal_atomic_percent": {"Al": 13.0, "Cu": 24.0, "Mo": 42.0, "Ta": 21.0}, "method": "One cell of this glass, which learned potentials quenched from the melt and DFT then relaxed. One cell's values scatter about the glass's. So fast a quench leaves more disorder than a real glass has, and the composition may really crystallise or unmix. VASP then calculated the cells in r²SCAN at one k-point, without spin. A cell counts as relaxed if no force is over 0.15 eV/Å. For the moduli, our DFT code relaxed the atoms of this cell further, to a tolerance of 0.01 eV/Å, in r²SCAN at one k-point, at VASP's volume and with spin treated as in VASP. Atoms moved by up to 0.79 Å, so the moduli are of a slightly different structure from the other values'. Our DFT code then relaxed the atoms again under each of six strains, at ±1%. A cell gives no moduli if an atom then moves by over 0.15 Å. One k-point is coarse for a metal, so a finer mesh could move the moduli either way. The moduli are Voigt's averages, an upper bound. Neighbours are counted within the mean of their solid-angle shells, and their means are over the atoms. The mean bond length averages each kind of bond's median. The formation energy is from the elements' crystals and molecules, whose runs had their own cutoff and k-meshes, with no correction.", "check_against_measurements": {"summary": "Against measurements on amorphous metals, this method's mean error, and its root-mean-square error in a change, were: density 3% high and 9% (31 cases); Young's modulus 9% low and 17% (58 cases, and 2 with no value). Over amorphous materials of all sorts, they were 1% high and 2% for 50 bond lengths, and 1% high and 13% for 53 coordination numbers. No formation energy or thermal conductivity was compared. Magnetisations were compared almost only for alloys rich in Fe, Co and Ni. The spins start parallel, so a dilute alloy can keep a moment here and really be no ferromagnet, as Co₄₅Y₅₅ did, with 0.12 T. Moduli for which DFT relaxed the atoms under strain, as here, weren't compared with measurements. In those that were, a learned potential proposed how the atoms shift, which relaxes them less fully, and so gives stiffer values. So this record's method is probably further below measured moduli, on average, than that comparison shows.", "properties": {"density": {"bar": "missed, with an error in a change of 9%, against a bar of 5.5% and 80% for predicting no change", "least_change_taken_as_resolved": "10%"}, "Young's modulus": {"bar": "unchecked", "least_change_taken_as_resolved": "22%"}}}, "atoms_in_the_cell": {"Al": 13, "Cu": 24, "Mo": 42, "Ta": 21}, "density_g_per_cm3": 10.485, "youngs_modulus_gpa": 130.609, "mean_coordination": 12.62, "mean_bond_length_angstrom": 2.806, "formation_energy_ev_per_atom": 0.128, "bulk_modulus_gpa": 189.23, "shear_modulus_gpa": 47.152, "failures": [], "structure_from_the_learned_potential": {"cubic_cell_side_angstrom": 11.544, "positions_angstrom": {"Al": [[2.797, 5.083, 4.616], [10.084, 0.605, 8.484], [4.574, 9.253, 9.329], [3.042, 11.29, 7.178], [5.598, 1.862, 3.477], [2.836, 11.439, 9.855], [5.288, 2.85, 10.607], [0.202, 3.125, 8.611], [2.104, 8.874, 10.55], [0.103, 6.816, 7.594], [8.352, 6.928, 10.377], [4.33, 5.78, 6.655], [9.078, 1.592, 5.242]], "Cu": [[2.026, 2.187, 7.096], [7.163, 10.863, 0.749], [0.437, 5.597, 4.957], [7.334, 11.144, 4.781], [2.072, 4.699, 7.151], [8.594, 11.193, 6.829], [7.356, 8.704, 7.265], [5.448, 0.959, 1.258], [6.336, 8.953, 4.903], [9.874, 6.544, 5.217], [9.782, 5.431, 2.965], [3.325, 3.132, 3.16], [11.203, 2.148, 6.417], [8.718, 8.68, 5.291], [1.35, 3.196, 4.94], [9.758, 10.688, 4.326], [2.103, 0.896, 4.935], [5.323, 3.504, 1.725], [6.484, 6.712, 6.137], [3.375, 1.369, 0.185], [8.099, 7.006, 1.37], [10.474, 3.692, 4.446], [10.873, 4.693, 6.812], [1.024, 0.575, 8.463]], "Mo": [[8.02, 9.368, 2.698], [1.447, 5.373, 9.676], [1.471, 9.296, 7.875], [2.154, 7.253, 6.046], [6.636, 2.01, 5.905], [6.014, 6.844, 8.845], [4.334, 4.844, 9.168], [2.917, 7.143, 8.547], [8.692, 4.573, 0.548], [11.443, 8.611, 5.471], [4.671, 1.594, 8.194], [9.276, 9.063, 0.241], [11.201, 1.358, 3.793], [3.353, 0.201, 2.789], [7.451, 4.471, 9.629], [10.875, 7.91, 9.847], [11.405, 10.42, 10.169], [4.498, 8.661, 6.801], [1.331, 1.768, 2.014], [9.037, 3.24, 7.658], [4.043, 7.074, 11.08], [4.744, 0.065, 5.28], [0.354, 1.348, 10.885], [6.356, 4.239, 7.311], [0.248, 3.915, 11.432], [2.965, 8.745, 1.994], [1.705, 10.974, 0.74], [5.622, 7.753, 2.093], [10.252, 5.257, 9.54], [4.288, 10.142, 0.345], [10.133, 8.23, 3.009], [8.22, 0.821, 2.644], [8.27, 4.568, 5.594], [5.586, 4.694, 4.352], [8.162, 9.912, 9.445], [7.457, 2.385, 0.483], [10.508, 11.151, 1.653], [0.29, 8.816, 0.973], [9.633, 2.764, 10.222], [2.639, 2.85, 9.57], [10.117, 9.2, 7.596], [1.431, 7.293, 3.286]], "Ta": [[0.944, 4.447, 2.521], [3.039, 4.023, 0.32], [0.157, 11.098, 6.198], [6.067, 5.497, 0.235], [10.58, 6.406, 0.715], [7.539, 6.609, 3.804], [2.781, 9.701, 4.938], [4.141, 2.83, 5.838], [7.853, 3.48, 3.166], [5.478, 10.367, 2.865], [3.782, 5.749, 2.209], [10.176, 2.556, 1.567], [0.752, 10.389, 3.355], [7.401, 1.642, 8.865], [6.472, 8.588, 11.318], [4.358, 7.384, 4.336], [6.046, 10.883, 7.474], [8.734, 6.453, 7.637], [1.681, 6.545, 0.507], [5.78, 0.072, 10.27], [9.13, 0.392, 11.111]]}}, "structure_relaxed_by_dft": {"cubic_cell_side_angstrom": 11.541, "positions_angstrom": {"Al": [[2.859, 5.141, 4.635], [10.038, 0.591, 8.428], [4.423, 9.322, 9.295], [3.02, 11.236, 7.244], [5.615, 1.842, 3.521], [2.772, 11.497, 9.914], [5.296, 2.881, 10.614], [0.215, 3.119, 8.612], [2.071, 8.91, 10.565], [0.131, 6.756, 7.56], [8.353, 6.994, 10.255], [4.39, 5.823, 6.657], [9.05, 1.569, 5.392]], "Cu": [[2.049, 2.189, 7.114], [7.145, 10.938, 0.845], [0.522, 5.609, 5.012], [7.267, 11.322, 4.731], [2.152, 4.706, 7.16], [8.545, 11.061, 6.789], [7.339, 8.653, 7.389], [5.372, 1.003, 1.267], [6.382, 9.131, 5.087], [9.877, 6.376, 5.061], [9.818, 5.389, 2.858], [3.361, 3.142, 3.114], [11.241, 2.12, 6.406], [8.654, 8.401, 5.303], [1.388, 3.182, 4.871], [9.681, 10.526, 4.407], [2.002, 0.879, 4.991], [5.418, 3.572, 1.776], [6.563, 6.707, 6.069], [3.272, 1.438, 0.288], [8.108, 7.032, 1.221], [10.501, 3.692, 4.429], [10.887, 4.639, 6.772], [0.97, 0.595, 8.469]], "Mo": [[7.927, 9.276, 2.754], [1.419, 5.346, 9.697], [1.445, 9.251, 7.87], [2.242, 7.317, 6.079], [6.618, 2.031, 5.969], [5.948, 6.872, 8.824], [4.326, 4.865, 9.174], [2.927, 7.117, 8.634], [8.712, 4.601, 0.509], [11.415, 8.508, 5.427], [4.622, 1.656, 8.177], [9.281, 9.083, 0.251], [11.065, 1.277, 3.84], [3.332, 0.248, 2.866], [7.466, 4.464, 9.625], [10.9, 7.921, 9.798], [11.361, 10.411, 10.161], [4.451, 8.66, 6.792], [1.267, 1.768, 2.146], [9.051, 3.259, 7.682], [4.125, 7.234, 11.108], [4.663, 0.082, 5.324], [0.33, 1.304, 10.927], [6.359, 4.254, 7.375], [0.274, 3.929, 11.455], [2.971, 8.822, 2.011], [1.67, 10.954, 0.814], [5.724, 7.863, 1.884], [10.25, 5.239, 9.517], [4.291, 10.19, 0.354], [10.132, 8.186, 2.986], [8.388, 0.857, 2.664], [8.252, 4.499, 5.57], [5.599, 4.619, 4.408], [8.228, 9.985, 9.381], [7.445, 2.348, 0.479], [10.401, 11.024, 1.638], [0.28, 8.745, 0.981], [9.652, 2.745, 10.242], [2.636, 2.814, 9.64], [10.075, 9.099, 7.571], [1.493, 7.276, 3.306]], "Ta": [[1.041, 4.555, 2.524], [3.12, 4.116, 0.348], [0.124, 11.026, 6.228], [6.092, 5.538, 0.188], [10.628, 6.38, 0.61], [7.4, 6.378, 3.576], [2.747, 9.692, 4.945], [4.118, 2.847, 5.798], [7.906, 3.413, 3.122], [5.445, 10.4, 2.93], [3.878, 5.807, 2.272], [10.226, 2.543, 1.532], [0.704, 10.394, 3.373], [7.398, 1.629, 8.824], [6.509, 8.746, 11.134], [4.518, 7.458, 4.255], [6.002, 10.882, 7.481], [8.766, 6.386, 7.565], [1.792, 6.557, 0.493], [5.683, 0.146, 10.237], [9.098, 0.388, 11.071]]}}, "run_times": ["tight r²SCAN relaxation in our DFT code, 6 runs (100 atoms): 47 to 117 s each on 16 vCPUs (AMD EPYC, Intel Xeon).", "r²SCAN relaxations in our DFT code at a strain of each sign, 35 runs (100 atoms): 73 to 301 s each on 16 vCPUs (AMD EPYC, Intel Xeon)."]}